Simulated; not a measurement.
{"formula": "Mn23C6", "space_group": "Fm-3m", "property": "magnetic moments under pressure", "method": {"name": "r²SCAN, from cells of slightly less and more volume with the shape and atoms relaxed, at 0 K", "program": "dft", "known_error": "In our tests of r²SCAN on three strongly magnetic metals, the net moment's fall with pressure was within 12% of the measured one in two of them, but three times too small in YFe₂, and in 29 crystals whose d ln m/d ln V was 1 or more, another meta-GGA found no magnetic order in half, and typically differed by a factor of two in the rest."}, "notes": ["r²SCAN can give V, Cr or Mn moments that are too large, or that the real metal lacks, and may then make it far too soft. In one test, on ten metals in which a third or more of the atoms were of those elements and had at least 1 μB, three bulk moduli were 24 to 43% below the measured ones, and the rest within 18%.", "The remaining notes are on the crystal's structure and ground state.", "A non-collinear magnetic order, of which none was calculated, may be lower.", "r²SCAN can give a metal moments that are too large, or that the real one lacks, and can choose the wrong order.", "r²SCAN's large moments on Mn made several metals' volumes over 5% too large in our tests."], "caution": "The crystal's structure or ground state is in some doubt; see the notes after the results.", "values": {"log_moment_slope_with_log_volume": 1.52, "hydrostatic_bulk_modulus_GPa": 159}, "structure": {"cell": {"a": 10.651}, "sites": [["Mn", "4a", 0, 0, 0], ["Mn", "8c", 0.25, 0.25, 0.25], ["Mn", "32f", 0.384, 0.384, 0.384], ["Mn", "48h", 0, 0.1687, 0.1687], ["C", "24e", 0.2832, 0, 0]], "relaxed_in": "r²SCAN", "starting_structure": "a measured one from the Crystallography Open Database"}, "ground_state": {"method": "r²SCAN", "program": "dft", "energy_above_hull_meV_per_atom": 94, "magnetic_order": "ferrimagnetic", "kind_of_order_is_decided_in_this_method": false}, "notes_on_the_results": {"notes": ["With 2% less and more volume (steps of 0.02 in ln V), and the shape and atoms relaxed, in the same magnetic order, the pressure changes by +3.35 and −3.00 GPa, which is a bulk modulus of 159 GPa.", "The integral of the spin density's size, which is 2.07 μB per atom, changes by −3.04% when squeezed and by +3.05% when stretched, so d ln m/d ln V is 1.52. The net moment changes by −0.338 and +0.379 μB per formula unit.", "The remaining notes are on the crystal's structure and ground state.", "The magnetic order is undecided, since the lowest states are too close to rank with confidence.", "In its magnetic order, a distortion strains the crystal by up to 0.4% and shifts atoms by up to 0.10 Å, which is averaged out in the structure that is given."]}, "run_times": {"this_property": ["r²SCAN relaxation in a fixed cell, 5 runs (29 atoms, 7×7×7 k-mesh, spin-polarised): from 4.4 min (2 steps) to 10 min (5 steps) on 16 vCPUs (AMD EPYC), summing to 38 min."]}}